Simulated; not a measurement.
{"material": "amorphous Ge₄₀S₂₉Se₁₉Te₁₂", "family": "selector and phase-change alloys", "design": {"base": "Ge", "second": "Te", "second_percent": 12, "third": "Se", "third_percent": 19, "fourth": "S", "fourth_percent": 29}, "nominal_atomic_percent": {"Ge": 40.0, "S": 29.0, "Se": 19.0, "Te": 12.0}, "method": "A learned potential (a NEP) cooled 6 melts of about 100 atoms (starting temperature 1200 K) at 0.7 K/ps, under 0.3 GPa, and another, PET-MAD, annealed them. r²SCAN+rVV10 then relaxed each glass's atoms and volume at 0 K. The melts were cooled under a load, which was chosen to bring six trial glasses near their measured densities. So fast a quench leaves more disorder than a real glass has, and the composition may really crystallise or unmix. VASP then calculated the cells in r²SCAN+rVV10 at one k-point, without spin. A cell counts as relaxed if no force is over 0.15 eV/Å. A learned potential proposes how the ions follow a strain or a field, and directions in which it slides are pinned. That can leave one cell's modulus a fifth too high. The moduli are Voigt's averages, an upper bound. Neighbours are counted within 0.4 Å of the sum of their covalent radii but not across four-membered rings, and their means are over the atoms. The mean bond length averages each kind of bond's median. The formation energy is from the elements' crystals and molecules, whose runs had their own cutoff and k-meshes, with no correction. The electrons' responses are plain r²SCAN's. The spectrum is of independent electrons on a finer mesh, with the empty bands raised by HSE06's shift. Tauc's line is fitted where α is 100,000 to 400,000 per cm. The index is at 1550 nm, from that spectrum alone. The index leaves out the defects' absorption, below the Tauc gap or under 0.25 eV in r²SCAN. A nearly gapless cell's index can be a fifth from the others'.", "check_against_measurements": {"summary": "Against measurements on chalcogenide films and glasses, this method's mean error, and its root-mean-square error in a change, were: density 3% low and 4% (32 cases, and 1 with no value); Young's modulus 14% low and 20% (32 cases); index 7% high and 11% (18 cases); dielectric constant κ 4% high and 24% (8 cases, and 2 with no value); Tauc gap 22% low and 29% (27 cases). Over amorphous materials of all sorts, they were 1% high and 2% for 50 bond lengths, and 1% high and 13% for 53 coordination numbers. Between like materials the Tauc gap did no better than predicting no change. There were too few cases to judge dielectric constant κ. No formation energy or thermal conductivity was compared.", "properties": {"density": {"bar": "met", "least_change_taken_as_resolved": "10%"}, "Young's modulus": {"bar": "missed, with an error in a change of 20%, against a bar of 13% and 44% for predicting no change", "least_change_taken_as_resolved": "22%"}, "refractive index": {"bar": "missed, with an error in a change of 11%, against a bar of 3.5% and 22% for predicting no change", "least_change_taken_as_resolved": "13%"}, "mean bond length": {"bar": "missed, with an error in a change of 2.7% among films, against a bar of 2% and 22% for predicting no change", "least_change_taken_as_resolved": "4%"}, "mean coordination number": {"bar": "missed, with an error in a change of 13% (15% among films), against a bar of 10% and 69% for predicting no change", "least_change_taken_as_resolved": "17%"}}, "failed": {"Tauc gap, between like materials": "an error in a change of 29%, against a bar of 9% and 24% for predicting no change"}}, "remarks": ["Tauc's line is fitted to the cells' mean r²SCAN spectrum of independent electrons, raised by that much, where α is 100,000 to 400,000 cm⁻¹."], "density_g_per_cm3": {"mean": 4.073, "standard_error": 0.017, "cells": 6}, "youngs_modulus_gpa": {"mean": 23.433, "standard_error": 1.39, "cells": 6}, "refractive_index": {"mean": 2.86, "standard_error": 0.035, "cells": 4}, "static_dielectric_constant": {"mean": 13.366, "standard_error": 0.294, "cells": 4}, "tauc_gap_ev": {"mean": 1.183, "standard_error": 0.093, "cells": 4}, "mean_coordination": {"mean": 2.78, "standard_error": 0.009, "cells": 6}, "mean_bond_length_angstrom": {"mean": 2.397, "standard_error": 0.005, "cells": 6}, "formation_energy_ev_per_atom": {"mean": -0.164, "standard_error": 0.002, "cells": 6}, "reuss_lower_bound_on_youngs_modulus_gpa": 20.967, "neighbours": {"Ge": {"Ge": {"number": 0.417, "median_distance_angstrom": 2.552}, "S": {"number": 1.554, "median_distance_angstrom": 2.255}, "Se": {"number": 1.029, "median_distance_angstrom": 2.401}, "Te": {"number": 0.65, "median_distance_angstrom": 2.66}}, "S": {"Ge": {"number": 2.144, "median_distance_angstrom": 2.255}}, "Se": {"Ge": {"number": 2.167, "median_distance_angstrom": 2.401}}, "Te": {"Ge": {"number": 2.167, "median_distance_angstrom": 2.66}, "Se": {"number": 0.028, "median_distance_angstrom": 2.604}, "Te": {"number": 0.167, "median_distance_angstrom": 2.846}}}, "spectrum": {"note": "Near and below the gap it includes the defect states that so fast a quench leaves.", "photon_energy_ev": [0.2, 0.7, 1.2, 1.7, 2.2, 2.7, 3.2, 3.7, 4.2], "epsilon_2": [0.0, 0.008, 0.41, 1.605, 3.531, 5.062, 6.409, 7.48, 8.181]}, "notes_on_the_results": {"remarks": ["HSE06's highest filled and lowest empty levels at Γ, which may be a defect's, lie 1.31, 0.70, 1.00, 1.20 eV apart in the cells. It puts the six levels on each side of the gap 0.45 eV further apart, on average, than r²SCAN does.", "The cells' own indices are 2.847, 2.857, 2.952, 2.784, and those cells' mean density is 4.054 g/cm³."]}, "run_times": ["melt and quench on a learned NEP in LAMMPS, and an anneal on PET-MAD-S 1.6, 6 runs (100 atoms): 1,098 to 1,156 s each on 4 vCPUs (AMD EPYC).", "r²SCAN+rVV10 relaxation in VASP, 6 runs (100 atoms): 252 to 1,296 s each on 16 vCPUs (AMD EPYC, Intel Xeon).", "r²SCAN response to a field in VASP, 4 runs (100 atoms): 1,763 to 4,124 s each on 16 vCPUs (AMD EPYC, Intel Xeon).", "r²SCAN+rVV10 force constants in VASP, 4 runs (100 atoms): 565 to 999 s each on 16 vCPUs (AMD EPYC).", "r²SCAN+rVV10 elastic constants in VASP, 6 runs (100 atoms): 629 to 1,325 s each on 16 vCPUs (AMD EPYC, Intel Xeon).", "HSE06 levels in VASP, 4 runs (100 atoms): 194 to 246 s each on 16 vCPUs (AMD EPYC).", "r²SCAN optical spectrum in VASP, 4 runs (100 atoms): 544 to 1,343 s each on 16 vCPUs (AMD EPYC, Intel Xeon)."]}